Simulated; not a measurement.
{"material": "amorphous SiO₂/largely crystalline HfO₂ with an oxide layer of 75% Ga and 25% Y", "family": "dipole layers between amorphous silica and largely crystalline hafnia", "design": {"dopant": "Ga", "codopant": "Y", "share": 25}, "added_cations_1e14_per_cm2": {"Ga": 5.44, "Y": 1.81}, "method": "Learned potentials made this structure. NEP89 quenched the two films, and PET-MAD relaxed them, and then, with every mass set to 25 u, melted the middle of the stack at 5000 K, held it at 3200 K for 4.5 ps, cooled it to 1400 K in 9 ps and then to 100 K, and relaxed it. r²SCAN at 500 eV (PAW, Γ point, dipole correction) then relaxed it for up to 12 steps, towards 0.12 eV/Å. Atoms tagged 0 stayed where the potentials put them, and those tagged 2 moved as one body. The undoped stacks' and crystalline oxides' values were calculated beforehand in the DFT code, with the same PAW files. A threshold shift is the vacuum step of a blank, which is the same stack with a layer of HfO₂, less this stack's.", "check_against_measurements": "This method missed its check: for six elements, differences between mean shifts were 0.32 V off, where 0.25 was allowed and predicting no change gives 0.44. That supports a large change's direction, and not its size. The other quantities are unchecked. No measured shift was compared for Ga. Measured with Y alone, in other stacks: −0.14 V for 0.1 nm of its oxide, and −0.22 V for 0.7 nm (Zheng et al., IEEE Transactions on Electron Devices, 2022).", "limits": "There is no silicon channel, gate metal or fixed charge, and the layer was put at the interface by hand. The potentials have no explicit long-range electrostatics. PET-MAD's energies favour large dipoles more than r²SCAN's do, so it probably exaggerates differences between layers. The slab's free faces can set its gap. The melt's height is fixed by an assumed volume for each oxide, which the added thickness mostly repeats.", "note": "This is one small glass. Its step scatters from glass to glass by 0.6 to 1.2 V, depending on the layer, so only the mean of many is a prediction. A state's shares are as the DFT code divides it among the atoms, and another division would give other shares.", "zero_of_the_shifts": "The blank only adds HfO₂ to HfO₂, which should shift nothing, yet its vacuum step lies 0.26 ± 0.05 V from that of the stack with no layer, for an unknown cause. So the zero of these shifts is unsure by about that much, and those from the blank were mostly more negative than the measured ones. This layer's mean shift is negative from the blank and positive from the stack with no layer, so the calculation doesn't show which way it moves a threshold.", "threshold_shift_of_all_cells_V": {"mean": -0.03, "standard_error": 0.063, "cells": 128, "mean_from_the_stack_with_no_layer": 0.234}, "r2SCAN": {"vacuum_step_hafnia_less_silica_eV": -1.769, "slab_gap_eV": 3.661, "highest_filled_state_shares": {"O": 0.95, "Si": 0.0, "Hf": 0.02, "Ga": 0.03, "Y": 0.0}, "lowest_empty_state_shares": {"O": 0.39, "Si": 0.0, "Hf": 0.61, "Ga": 0.01, "Y": 0.0}, "threshold_shift_V": 0.143, "largest_force_left_eV_per_angstrom": 0.06, "dopants": {"Ga": {"effective_coordination_number": 4.18, "oxygen_bond_angstrom": 1.874, "share_of_its_oxygens_on_Si": 0.32, "share_of_its_oxygens_on_Hf": 0.64}, "Y": {"effective_coordination_number": 4.63, "oxygen_bond_angstrom": 2.205, "share_of_its_oxygens_on_Si": 0.62, "share_of_its_oxygens_on_Hf": 0.38}}, "Si_O_Si_bridges": 41, "oxygens_on_one_Si": 14, "O_O_bonds": 0}, "structure_from_the_learned_potentials": {"cell_angstrom": [10.5, 10.5, 29.0], "elements": "O O O Si O Si Si Si O O O O O O Si O Si Si O O O O O O Si O Si O O Si Si Si O Si O O O Si Si O O O O O O O O Si O O O Si O Si O O O O O O Si O Si O Si O Si O Si O Si O O O O O O O Hf O O O O O O Hf Hf Hf O Hf O Hf O O Hf O O O O O O O O O O Hf O O Hf O O O O Hf O Hf Hf O O O O Hf O Hf O O Hf O O O Hf Hf O O Hf Hf Hf Hf O Hf Hf O O Hf O O O O Ga O Y O Y O Ga O O O Ga Ga Ga Ga O O", "tags": "10100011111111100111100011000101010111110011101110101110000000100111000011211211212212221111122212121121122211221111222221211221111121222221222111111111111111111111", "positions_angstrom": [[9.15, 0.246, 12.592], [4.009, 0.845, 5.94], [4.312, 1.236, 12.689], [4.506, 9.771, 6.054], [3.148, 3.468, 6.407], [2.521, 4.906, 7.003], [3.064, 4.94, 9.919], [9.304, 2.975, 9.48], [8.83, 8.15, 12.971], [9.585, 5.736, 10.854], [10.327, 1.938, 14.459], [5.746, 0.639, 15.283], [1.645, 5.623, 10.196], [6.773, 9.796, 12.56], [5.226, 2.524, 12.206], [4.399, 2.02, 8.3], [7.486, 9.611, 6.246], [4.849, 1.151, 9.607], [4.371, 3.833, 12.652], [3.5, 0.507, 10.23], [8.772, 9.137, 10.404], [7.993, 0.663, 6.105], [10.472, 0.589, 6.489], [8.596, 8.468, 5.832], [8.407, 9.374, 12.008], [6.991, 5.511, 10.27], [9.773, 7.464, 6.387], [3.448, 8.718, 5.343], [9.188, 4.302, 8.517], [2.988, 4.034, 13.498], [3.411, 1.947, 7.002], [8.196, 4.964, 11.245], [0.634, 7.739, 5.498], [1.566, 2.768, 11.211], [2.069, 1.305, 7.66], [5.016, 7.523, 14.046], [3.084, 5.53, 14.181], [3.192, 0.415, 11.809], [0.534, 6.429, 11.041], [8.357, 3.385, 10.735], [2.666, 6.396, 6.295], [0.243, 10.16, 8.885], [0.521, 7.937, 10.394], [2.818, 3.36, 10.313], [1.687, 3.753, 12.545], [9.349, 5.873, 6.315], [5.817, 10.3, 9.631], [3.718, 6.9, 14.791], [3.42, 9.402, 12.351], [8.902, 1.745, 8.383], [5.493, 2.263, 10.627], [9.834, 4.478, 7.028], [4.337, 5.68, 10.601], [9.73, 0.487, 14.147], [0.263, 2.729, 10.233], [1.863, 9.152, 7.183], [10.144, 7.732, 7.964], [6.03, 9.548, 5.473], [9.42, 3.087, 6.223], [0.948, 4.583, 7.177], [9.185, 1.55, 6.783], [3.348, 5.159, 8.361], [5.731, 6.494, 10.354], [7.209, 9.273, 7.809], [2.166, 7.961, 6.069], [6.564, 2.431, 13.097], [10.089, 8.734, 9.362], [7.854, 5.232, 12.787], [1.078, 0.036, 7.545], [4.611, 9.432, 7.652], [5.838, 8.989, 8.607], [5.655, 7.423, 8.995], [2.97, 2.982, 14.739], [2.614, 0.675, 15.805], [1.61, 4.213, 23.604], [2.907, 4.565, 19.047], [7.267, 2.841, 17.767], [4.049, 0.704, 23.654], [1.068, 2.321, 15.986], [9.703, 9.234, 18.497], [1.645, 2.466, 21.648], [4.108, 6.468, 16.348], [1.609, 0.713, 23.601], [6.862, 7.707, 23.605], [8.236, 1.162, 19.755], [5.486, 4.207, 22.131], [0.238, 4.21, 22.129], [8.155, 5.956, 23.229], [10.353, 2.089, 17.509], [3.727, 2.46, 19.297], [2.689, 2.661, 17.477], [1.282, 5.733, 19.53], [1.659, 6.384, 17.653], [4.052, 4.206, 23.655], [5.486, 0.705, 22.132], [9.299, 0.709, 23.657], [2.965, 0.237, 19.388], [1.647, 9.458, 21.647], [9.699, 7.179, 15.7], [9.302, 4.208, 23.654], [5.275, 8.076, 19.274], [8.174, 7.761, 20.163], [9.618, 2.461, 21.839], [6.859, 9.925, 18.07], [0.863, 7.735, 19.994], [8.153, 9.456, 23.23], [9.623, 9.461, 21.841], [4.37, 2.456, 21.841], [4.787, 9.959, 18.846], [4.765, 1.394, 17.874], [6.896, 5.958, 21.646], [9.621, 5.958, 21.835], [0.374, 4.05, 20.037], [10.442, 7.547, 17.454], [6.55, 5.825, 18.454], [2.854, 4.738, 16.989], [8.152, 2.458, 23.232], [4.371, 9.455, 21.839], [6.898, 9.452, 21.648], [6.861, 4.21, 23.602], [1.611, 7.707, 23.598], [4.259, 1.893, 16.027], [1.647, 5.955, 21.642], [8.111, 9.632, 19.621], [0.27, 9.887, 14.606], [4.372, 5.956, 21.838], [0.235, 0.711, 22.131], [5.532, 0.891, 20.094], [1.166, 4.272, 16.111], [5.292, 3.6, 19.82], [1.229, 9.681, 19.429], [9.717, 2.472, 19.301], [9.303, 7.706, 23.651], [8.279, 3.872, 19.925], [0.238, 7.707, 22.126], [5.49, 7.705, 22.132], [2.902, 5.955, 23.227], [2.901, 2.457, 23.23], [4.051, 7.705, 23.655], [8.035, 5.856, 19.746], [2.903, 9.454, 23.229], [6.895, 2.456, 21.649], [6.858, 0.706, 23.602], [5.732, 7.344, 17.273], [6.724, 5.74, 15.997], [8.24, 0.347, 14.96], [4.403, 9.124, 16.998], [2.532, 8.022, 14.948], [7.014, 10.121, 16.243], [9.762, 6.072, 18.657], [0.394, 7.859, 14.008], [0.283, 0.809, 20.041], [7.532, 6.727, 14.291], [0.993, 6.547, 12.544], [6.837, 2.5, 19.605], [1.484, 9.041, 17.504], [6.0, 7.516, 11.564], [1.794, 1.262, 11.866], [5.088, 8.686, 12.552], [6.49, 4.325, 17.126], [6.85, 0.796, 13.733], [2.734, 9.405, 16.212], [4.762, 3.831, 16.568], [6.94, 8.317, 15.981]]}, "structure_after_r2SCAN": {"cell_angstrom": [10.5, 10.5, 29.0], "elements": "O O O Si O Si Si Si O O O O O O Si O Si Si O O O O O O Si O Si O O Si Si Si O Si O O O Si Si O O O O O O O O Si O O O Si O Si O O O O O O Si O Si O Si O Si O Si O Si O O O O O O O Hf O O O O O O Hf Hf Hf O Hf O Hf O O Hf O O O O O O O O O O Hf O O Hf O O O O Hf O Hf Hf O O O O Hf O Hf O O Hf O O O Hf Hf O O Hf Hf Hf Hf O Hf Hf O O Hf O O O O Ga O Y O Y O Ga O O O Ga Ga Ga Ga O O", "tags": "10100011111111100111100011000101010111110011101110101110000000100111000011211211212212221111122212121121122211221111222221211221111121222221222111111111111111111111", "positions_angstrom": [[8.994, 0.167, 12.468], [4.009, 0.845, 5.94], [4.236, 1.178, 12.648], [4.506, 9.771, 6.054], [3.148, 3.468, 6.407], [2.521, 4.906, 7.003], [2.982, 4.93, 9.897], [9.277, 2.96, 9.452], [8.7, 8.069, 12.831], [9.456, 5.742, 10.76], [10.134, 1.859, 14.279], [5.603, 0.425, 15.122], [1.525, 5.575, 10.076], [6.646, 9.715, 12.444], [5.158, 2.475, 12.191], [4.399, 2.02, 8.3], [7.486, 9.611, 6.246], [4.838, 1.13, 9.587], [4.283, 3.772, 12.62], [3.487, 0.463, 10.174], [8.682, 9.089, 10.293], [7.993, 0.663, 6.105], [10.472, 0.589, 6.489], [8.596, 8.468, 5.832], [8.264, 9.296, 11.885], [6.862, 5.4, 10.194], [9.773, 7.464, 6.387], [3.448, 8.718, 5.343], [9.188, 4.302, 8.517], [2.865, 3.92, 13.419], [3.411, 1.947, 7.002], [8.104, 4.903, 11.153], [0.634, 7.739, 5.498], [1.517, 2.705, 11.135], [2.069, 1.305, 7.66], [4.847, 7.384, 13.946], [2.914, 5.38, 14.15], [3.136, 0.35, 11.742], [0.432, 6.373, 10.953], [8.305, 3.328, 10.687], [2.666, 6.396, 6.295], [0.243, 10.16, 8.885], [0.449, 7.925, 10.404], [2.771, 3.34, 10.268], [1.579, 3.682, 12.46], [9.349, 5.873, 6.315], [5.826, 10.296, 9.629], [3.558, 6.768, 14.692], [3.349, 9.332, 12.267], [8.902, 1.745, 8.383], [5.453, 2.237, 10.622], [9.834, 4.478, 7.028], [4.218, 5.716, 10.609], [9.578, 0.39, 14.014], [0.226, 2.687, 10.172], [1.863, 9.152, 7.183], [10.144, 7.732, 7.964], [6.03, 9.548, 5.473], [9.42, 3.087, 6.223], [0.948, 4.583, 7.177], [9.185, 1.55, 6.783], [3.348, 5.159, 8.361], [5.656, 6.443, 10.32], [7.209, 9.273, 7.809], [2.166, 7.961, 6.069], [6.478, 2.362, 13.099], [10.056, 8.734, 9.336], [7.76, 5.116, 12.691], [1.078, 0.036, 7.545], [4.611, 9.432, 7.652], [5.838, 8.989, 8.607], [5.655, 7.423, 8.995], [2.809, 2.839, 14.62], [2.476, 0.496, 15.595], [1.378, 3.957, 23.354], [2.706, 4.339, 18.825], [7.108, 2.623, 17.544], [3.817, 0.448, 23.403], [0.904, 2.117, 15.801], [9.489, 8.979, 18.272], [1.413, 2.21, 21.397], [3.949, 6.315, 16.233], [1.377, 0.457, 23.35], [6.63, 7.451, 23.354], [8.008, 0.899, 19.521], [5.254, 3.951, 21.88], [0.006, 3.953, 21.878], [7.923, 5.7, 22.978], [10.199, 1.796, 17.311], [3.521, 2.23, 19.068], [2.539, 2.458, 17.257], [1.077, 5.476, 19.276], [1.483, 6.173, 17.424], [3.82, 3.95, 23.404], [5.254, 0.449, 21.881], [9.067, 0.452, 23.406], [2.735, 0.012, 19.162], [1.415, 9.201, 21.396], [9.534, 7.007, 15.466], [9.07, 3.952, 23.404], [5.096, 7.847, 19.137], [8.048, 7.499, 20.004], [9.386, 2.204, 21.588], [6.641, 9.634, 17.902], [0.665, 7.485, 19.731], [7.921, 9.199, 22.979], [9.391, 9.205, 21.59], [4.138, 2.199, 21.59], [4.558, 9.716, 18.67], [4.584, 1.151, 17.667], [6.664, 5.702, 21.395], [9.389, 5.702, 21.585], [0.154, 3.791, 19.782], [10.264, 7.314, 17.236], [6.371, 5.609, 18.279], [2.683, 4.537, 16.751], [7.92, 2.202, 22.981], [4.139, 9.198, 21.588], [6.666, 9.196, 21.397], [6.629, 3.954, 23.351], [1.379, 7.45, 23.348], [4.119, 1.693, 15.832], [1.415, 5.698, 21.392], [7.915, 9.364, 19.434], [0.145, 9.813, 14.467], [4.14, 5.699, 21.588], [0.003, 0.455, 21.88], [5.315, 0.665, 19.863], [0.957, 4.057, 15.962], [5.086, 3.365, 19.589], [1.0, 9.444, 19.188], [9.489, 2.218, 19.064], [9.071, 7.45, 23.4], [8.064, 3.626, 19.729], [0.006, 7.451, 21.876], [5.258, 7.449, 21.881], [2.67, 5.699, 22.976], [2.669, 2.201, 22.979], [3.819, 7.449, 23.404], [7.866, 5.604, 19.544], [2.671, 9.198, 22.978], [6.663, 2.2, 21.398], [6.626, 0.45, 23.351], [5.604, 7.157, 17.101], [6.556, 5.588, 15.842], [8.116, 0.202, 14.856], [4.224, 8.916, 16.82], [2.359, 7.871, 14.79], [6.865, 9.936, 16.093], [9.559, 5.826, 18.402], [0.242, 7.779, 13.832], [0.037, 0.554, 19.804], [7.455, 6.586, 14.177], [0.916, 6.409, 12.453], [6.625, 2.255, 19.364], [1.29, 8.83, 17.277], [5.975, 7.421, 11.556], [1.742, 1.195, 11.774], [4.99, 8.575, 12.5], [6.327, 4.131, 16.934], [6.746, 0.687, 13.63], [2.564, 9.245, 16.033], [4.62, 3.633, 16.37], [6.806, 8.146, 15.803]]}, "run_times": ["melt and quench of 2 cells with the learned potential PET-MAD, 64 runs (164 atoms): 2,656 to 9,174 s each on 4 vCPUs (AMD EPYC, Intel Xeon).", "r²SCAN relaxation, 128 runs (164 atoms): 116 to 869 s each on 16 vCPUs (AMD EPYC, Intel Xeon).", "HSE06 single point, 4 runs (164 atoms): 796 to 1,583 s each on 16 vCPUs (Intel Xeon)."]}